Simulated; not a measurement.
{"formula": "In14Sn5S26", "space_group": "Cm", "property": "electric field gradients and quadrupole couplings", "method": {"name": "r²SCAN", "program": "dft", "known_error": "In our tests on 74 crystals, 83 quadrupole couplings of various elements lay typically 10% from the measured ones, and within 25% four times in five, though small ones can be far off."}, "notes": ["The gradients are for atoms at rest. Vzz is the tensor's principal value of largest size. A coupling is the size of eQVzz/h, for the isotope's tabulated quadrupole moment Q (Stone, IAEA, INDC(NDS)-0833, 2021). A site's number counts its element's sites in the structure's order.", "Spin–orbit coupling is left out, which can move the gradients at and beside In and Sn. In our tests it moved some heavy elements' by next to nothing, and Bi's in Bi₂Se₃ by over half."], "caution": "Some of these results are doubtful; see the notes after them.", "structure": {"cell": {"a": 38.243, "b": 3.864, "c": 13.952, "beta": 91.23}, "sites": [["In", "2a", 0, 0, 0], ["In", "2a", -0.0012, 0, 0.5014], ["In", "2a", 0.1018, 0, 0.4624], ["In", "2a", 0.1637, 0, 0.9331], ["In", "2a", 0.2406, 0, 0.1426], ["In", "2a", 0.2776, 0, 0.5894], ["In", "2a", 0.4153, 0, 0.0216], ["In", "2a", 0.4571, 0, 0.7158], ["In", "2a", 0.5402, 0, 0.2933], ["In", "2a", 0.5895, 0, 1.0105], ["In", "2a", 0.7153, 0, 0.4055], ["In", "2a", 0.7493, 0, 0.8747], ["In", "2a", 0.8317, 0, 0.0671], ["In", "2a", 0.8926, 0, 0.5394], ["Sn", "2a", 0.3285, 0, 0.3644], ["Sn", "2a", 0.3422, 0, 0.807], ["Sn", "2a", 0.4332, 0, 0.3066], ["Sn", "2a", 0.569, 0, 0.747], ["Sn", "2a", 0.6642, 0, 0.6387], ["S", "2a", 0.0016, 0, 0.6816], ["S", "2a", 0.0548, 0, 0.8986], ["S", "2a", 0.0838, 0, 0.2893], ["S", "2a", 0.1101, 0, 0.6449], ["S", "2a", 0.1273, 0, 0.0793], ["S", "2a", 0.2038, 0, 0.2884], ["S", "2a", 0.211, 0, 0.8118], ["S", "2a", 0.2129, 0, 0.5456], ["S", "2a", 0.2941, 0, 0.9427], ["S", "2a", 0.3481, 0, 0.5505], ["S", "2a", 0.3654, 0, 0.1424], ["S", "2a", 0.4464, 0, 0.5018], ["S", "2a", 0.466, 0, 0.9006], ["S", "2a", 0.5316, 0, 0.1028], ["S", "2a", 0.5459, 0, 0.4866], ["S", "2a", 0.6295, 0, 0.8544], ["S", "2a", 0.6454, 0, 0.4542], ["S", "2a", 0.7125, 0, 0.0323], ["S", "2a", 0.7815, 0, 0.4521], ["S", "2a", 0.7836, 0, 0.1852], ["S", "2a", 0.7873, 0, 0.7158], ["S", "2a", 0.8727, 0, 0.9246], ["S", "2a", 0.8836, 0, 0.3594], ["S", "2a", 0.9112, 0, 0.7111], ["S", "2a", 0.9462, 0, 0.1078], ["S", "2a", 0.9909, 0, 0.3204]], "relaxed_in": "r²SCAN", "starting_structure": "a calculated one from the Materials Project"}, "values": {"sites": {"In1": {"Vzz_1e21_V_per_m2": -8.56, "asymmetry": 0.0, "Vzz_axis": "towards a neighbouring S", "isotope": "115In", "quadrupole_coupling_size_MHz": 160, "highest_NQR_line_MHz": 26.6}, "In2": {"Vzz_1e21_V_per_m2": -13.8, "asymmetry": 0.06, "Vzz_axis": "along c (towards a neighbouring S)", "isotope": "115In", "quadrupole_coupling_size_MHz": 258, "highest_NQR_line_MHz": 42.9}, "In3": {"Vzz_1e21_V_per_m2": -11.9, "asymmetry": 0.41, "Vzz_axis": "towards a neighbouring S", "isotope": "115In", "quadrupole_coupling_size_MHz": 223, "highest_NQR_line_MHz": 36.6}, "In4": {"Vzz_1e21_V_per_m2": -16.1, "asymmetry": 0.17, "Vzz_axis": "towards a neighbouring S", "isotope": "115In", "quadrupole_coupling_size_MHz": 300, "highest_NQR_line_MHz": 49.8}, "In5": {"Vzz_1e21_V_per_m2": -2.47, "asymmetry": 0.42, "Vzz_axis": "along b", "isotope": "115In", "quadrupole_coupling_size_MHz": 46.2, "highest_NQR_line_MHz": 7.59}, "In6": {"Vzz_1e21_V_per_m2": -4.31, "asymmetry": 0.83, "Vzz_axis": "at 19° to its shortest bond (to S)", "isotope": "115In", "quadrupole_coupling_size_MHz": 80.4, "highest_NQR_line_MHz": 12.6}, "In7": {"Vzz_1e21_V_per_m2": 7.24, "asymmetry": 0.69, "Vzz_axis": "at 50° to its shortest bond (to S)", "isotope": "115In", "quadrupole_coupling_size_MHz": 135, "highest_NQR_line_MHz": 21.6}, "In8": {"Vzz_1e21_V_per_m2": 8.81, "asymmetry": 0.4, "Vzz_axis": "towards a neighbouring S", "isotope": "115In", "quadrupole_coupling_size_MHz": 165, "highest_NQR_line_MHz": 27.1}, "In9": {"Vzz_1e21_V_per_m2": -5.36, "asymmetry": 0.58, "Vzz_axis": "along b", "isotope": "115In", "quadrupole_coupling_size_MHz": 100, "highest_NQR_line_MHz": 16.2}, "In10": {"Vzz_1e21_V_per_m2": 5.29, "asymmetry": 0.16, "Vzz_axis": "at 64° to its shortest bond (to S)", "isotope": "115In", "quadrupole_coupling_size_MHz": 98.7, "highest_NQR_line_MHz": 16.4}, "In11": {"Vzz_1e21_V_per_m2": 6.71, "asymmetry": 0.16, "Vzz_axis": "at 79° to its shortest bond (to S)", "isotope": "115In", "quadrupole_coupling_size_MHz": 125, "highest_NQR_line_MHz": 20.8}, "In12": {"Vzz_1e21_V_per_m2": -2.66, "asymmetry": 0.75, "Vzz_axis": "along b", "isotope": "115In", "quadrupole_coupling_size_MHz": 49.6, "highest_NQR_line_MHz": 7.87}, "In13": {"Vzz_1e21_V_per_m2": -9.67, "asymmetry": 0.84, "Vzz_axis": "towards a neighbouring S", "isotope": "115In", "quadrupole_coupling_size_MHz": 180, "highest_NQR_line_MHz": 28.3}, "In14": {"Vzz_1e21_V_per_m2": -13.4, "asymmetry": 0.2, "Vzz_axis": "towards a neighbouring S", "isotope": "115In", "quadrupole_coupling_size_MHz": 249, "highest_NQR_line_MHz": 41.4}, "Sn1": {"Vzz_1e21_V_per_m2": -10.1, "asymmetry": 0.06}, "Sn2": {"Vzz_1e21_V_per_m2": -11.0, "asymmetry": 0.04}, "Sn3": {"Vzz_1e21_V_per_m2": -3.04, "asymmetry": 0.3}, "Sn4": {"Vzz_1e21_V_per_m2": -1.69, "asymmetry": 0.23}, "Sn5": {"Vzz_1e21_V_per_m2": -12.3, "asymmetry": 0.08}, "S1": {"Vzz_1e21_V_per_m2": -4.73, "asymmetry": 0.14, "isotope": "33S", "quadrupole_coupling_size_MHz": 7.94, "highest_NQR_line_MHz": 3.98}, "S2": {"Vzz_1e21_V_per_m2": 3.94, "asymmetry": 0.88, "isotope": "33S", "quadrupole_coupling_size_MHz": 6.61, "highest_NQR_line_MHz": 3.71}, "S3": {"Vzz_1e21_V_per_m2": -6.32, "asymmetry": 0.48, "isotope": "33S", "quadrupole_coupling_size_MHz": 10.6, "highest_NQR_line_MHz": 5.5}, "S4": {"Vzz_1e21_V_per_m2": 1.4, "asymmetry": 0.77, "isotope": "33S", "quadrupole_coupling_size_MHz": 2.35, "highest_NQR_line_MHz": 1.29}, "S5": {"Vzz_1e21_V_per_m2": -7.03, "asymmetry": 0.67, "isotope": "33S", "quadrupole_coupling_size_MHz": 11.8, "highest_NQR_line_MHz": 6.32}, "S6": {"Vzz_1e21_V_per_m2": -9.87, "asymmetry": 0.33, "isotope": "33S", "quadrupole_coupling_size_MHz": 16.6, "highest_NQR_line_MHz": 8.43}, "S7": {"Vzz_1e21_V_per_m2": -4.93, "asymmetry": 0.71, "isotope": "33S", "quadrupole_coupling_size_MHz": 8.27, "highest_NQR_line_MHz": 4.47}, "S8": {"Vzz_1e21_V_per_m2": 3.57, "asymmetry": 0.4, "isotope": "33S", "quadrupole_coupling_size_MHz": 5.99, "highest_NQR_line_MHz": 3.07}, "S9": {"Vzz_1e21_V_per_m2": -1.43, "asymmetry": 0.81, "isotope": "33S", "quadrupole_coupling_size_MHz": 2.41, "highest_NQR_line_MHz": 1.33}, "S10": {"Vzz_1e21_V_per_m2": 3.12, "asymmetry": 0.02, "isotope": "33S", "quadrupole_coupling_size_MHz": 5.23, "highest_NQR_line_MHz": 2.62}, "S11": {"Vzz_1e21_V_per_m2": -2.74, "asymmetry": 0.8, "isotope": "33S", "quadrupole_coupling_size_MHz": 4.59, "highest_NQR_line_MHz": 2.53}, "S12": {"Vzz_1e21_V_per_m2": 0.47, "asymmetry": 0.85, "isotope": "33S", "quadrupole_coupling_size_MHz": 0.783, "highest_NQR_line_MHz": 0.436}, "S13": {"Vzz_1e21_V_per_m2": -4.67, "asymmetry": 0.5, "isotope": "33S", "quadrupole_coupling_size_MHz": 7.84, "highest_NQR_line_MHz": 4.08}, "S14": {"Vzz_1e21_V_per_m2": -4.04, "asymmetry": 0.26, "isotope": "33S", "quadrupole_coupling_size_MHz": 6.78, "highest_NQR_line_MHz": 3.43}, "S15": {"Vzz_1e21_V_per_m2": -4.3, "asymmetry": 0.01, "isotope": "33S", "quadrupole_coupling_size_MHz": 7.21, "highest_NQR_line_MHz": 3.6}, "S16": {"Vzz_1e21_V_per_m2": 4.88, "asymmetry": 0.52, "isotope": "33S", "quadrupole_coupling_size_MHz": 8.2, "highest_NQR_line_MHz": 4.28}, "S17": {"Vzz_1e21_V_per_m2": 2.94, "asymmetry": 0.7, "isotope": "33S", "quadrupole_coupling_size_MHz": 4.94, "highest_NQR_line_MHz": 2.66}, "S18": {"Vzz_1e21_V_per_m2": 3.11, "asymmetry": 0.86, "isotope": "33S", "quadrupole_coupling_size_MHz": 5.22, "highest_NQR_line_MHz": 2.91}, "S19": {"Vzz_1e21_V_per_m2": -1.09, "asymmetry": 0.45, "isotope": "33S", "quadrupole_coupling_size_MHz": 1.83, "highest_NQR_line_MHz": 0.944}, "S20": {"Vzz_1e21_V_per_m2": -5.98, "asymmetry": 0.26, "isotope": "33S", "quadrupole_coupling_size_MHz": 10.0, "highest_NQR_line_MHz": 5.07}, "S21": {"Vzz_1e21_V_per_m2": -5.49, "asymmetry": 0.13, "isotope": "33S", "quadrupole_coupling_size_MHz": 9.22, "highest_NQR_line_MHz": 4.62}, "S22": {"Vzz_1e21_V_per_m2": -1.35, "asymmetry": 0.07, "isotope": "33S", "quadrupole_coupling_size_MHz": 2.26, "highest_NQR_line_MHz": 1.13}, "S23": {"Vzz_1e21_V_per_m2": 1.25, "asymmetry": 0.45, "isotope": "33S", "quadrupole_coupling_size_MHz": 2.09, "highest_NQR_line_MHz": 1.08}, "S24": {"Vzz_1e21_V_per_m2": -5.89, "asymmetry": 0.28, "isotope": "33S", "quadrupole_coupling_size_MHz": 9.89, "highest_NQR_line_MHz": 5.01}, "S25": {"Vzz_1e21_V_per_m2": -3.23, "asymmetry": 0.14, "isotope": "33S", "quadrupole_coupling_size_MHz": 5.42, "highest_NQR_line_MHz": 2.72}, "S26": {"Vzz_1e21_V_per_m2": -1.56, "asymmetry": 0.29, "isotope": "33S", "quadrupole_coupling_size_MHz": 2.61, "highest_NQR_line_MHz": 1.32}}}, "ground_state": {"method": "r²SCAN", "program": "dft", "energy_above_hull_meV_per_atom": 25, "magnetic_order": "none"}, "notes_on_the_results": {"notes": ["By Löwdin's projections, In14's p orbital along the axis of Vzz holds 0.55 electrons, and the two across it 0.50 each on average; In2's p orbital along the axis of Vzz holds 0.55 electrons, and the two across it 0.49 each on average; In4's p orbital along the axis of Vzz holds 0.55 electrons, and the two across it 0.48 each on average. These counts move charge from anions to cations, so they compare only between sites with like neighbours, and to about 0.03 electron. In our tests an imbalance of under 0.2 electron followed the gradient poorly.", "Where the asymmetry is near 1, Vzz's sign and axis say little.", "The remaining notes are on the crystal's structure and ground state.", "The crystal's relaxation moved far from the starting structure.", "At its size, the gap in r²SCAN is typically 20 to 40% too narrow, by our tests, and can be under half the real one."]}, "run_times": {"this_property": ["r²SCAN single point with electric field gradients (45 atoms, 45 k-points): 65 s on 16 vCPUs (Intel Xeon).", "r²SCAN single point (45 atoms, 45 k-points): 69 s on 16 vCPUs (Intel Xeon).", "Together these used 36 vCPU-minutes."]}}